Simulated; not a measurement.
{"formula": "ZnO", "space_group": "P6_3/mmc", "property": "elastic stiffness", "method": {"name": "r²SCAN, from the stresses under strains of about 1% with the atoms relaxed, at 0 K", "program": "dft", "known_error": "In our tests of r²SCAN on semiconductors and insulators without moments, the bulk modulus was typically 6% from the measured one (167 crystals), and the shear modulus 4%, mostly too high (57)."}, "notes": ["The constants are the independent ones, in Voigt's notation, with x along a and y in the plane of a and b.", "The first three moduli are a polycrystal's, as Hill's means of Reuss's and Voigt's bounds, and they give the sound speeds and the Debye temperature. The hydrostatic bulk modulus is a single crystal's, in the limit of zero pressure. The minimum conductivity is Cahill's estimate of what vibrations alone would carry in the same solid fully disordered, at high temperature, and isn't the crystal's.", "An elastically stable crystal can still have unstable vibrations.", "The remaining notes are on the crystal's structure and ground state.", "The gap of an oxide of Zn, Cd, In or tetravalent Sn in r²SCAN is often half the real one."], "caution": "The crystal's structure or ground state is in some doubt; see the notes after the results.", "structure": {"cell": {"a": 3.417, "c": 4.477}, "sites": [["Zn", "2c", "1/3", "2/3", 0.25], ["O", "2d", "1/3", "2/3", 0.75]], "relaxed_in": "r²SCAN", "starting_structure": "a calculated one from the Open Quantum Materials Database"}, "values": {"bulk_modulus_GPa": 155, "shear_modulus_GPa": 44.8, "young_modulus_GPa": 123, "poisson_ratio": 0.37, "elastically_stable": true, "elastic_constants_GPa": {"C11": 232, "C12": 168, "C13": 118, "C33": 169, "C44": 63.2}, "density_g_per_cm3": 5.97, "hydrostatic_bulk_modulus_GPa": 149, "bulk_modulus_bounds_GPa": [149, 160], "shear_modulus_bounds_GPa": [42.5, 47.1], "universal_anisotropy_index": 0.62, "bulk_over_shear_modulus": 3.45, "young_moduli_along_x_y_z_GPa": [101, 101, 100], "linear_compressibilities_along_x_y_z_per_TPa": [1.29, 1.29, 4.13], "longitudinal_sound_speed_km_per_s": 5.99, "transverse_sound_speed_km_per_s": 2.74, "mean_sound_speed_km_per_s": 3.09, "debye_temperature_K": 409, "minimum_lattice_thermal_conductivity_W_per_m_K": 1.3}, "measured": ["Measured on ZnO (wurtzite, P63mc): Debye temperature 416 K (calorimetric, low-temperature limit).", "Measured on ZnO (zincite, P63mc): Debye temperature 410 K (from elastic constants).", "Measured on ZnO (P63mc): Debye temperature 415 K.", "Measured on ZnO (P63mc): Poisson's ratio 0.345 (isotropic average of measured elastic constants).", "Measured on ZnO (wurtzite, P63mc): Poisson's ratio 0.35 (Voigt average from measured single-crystal stiffnesses).", "Measured on ZnO (P63mc): Young's modulus 123 GPa.", "Measured on ZnO (P63mc): Young's modulus 124 GPa (298 K).", "Measured on ZnO (P63mc): Young's modulus 123.5 GPa (bulk reference value, conventional grain size).", "Measured on ZnO (P63mc): bulk modulus 141.4 GPa.", "Measured on ZnO (wurtzite (B4), P63mc): bulk modulus 144 GPa (ultrasonic pulse technique).", "Measured on ZnO (P63mc): bulk modulus 144 GPa.", "Measured on ZnO (wurtzite, P63mc): density 5.7 g/cm³ (300 K).", "Measured on ZnO (P63mc): density 5.61 g/cm³ (bulk).", "Measured on ZnO (zincite, P63mc): density 5.7 g/cm³.", "Measured on ZnO (zincite, P63mc): longitudinal speed of sound 6.4 km/s.", "Measured on ZnO (P63mc): longitudinal speed of sound 6.4 km/s (300 K).", "Measured on ZnO (P63mc): longitudinal speed of sound 6350 m/s.", "Measured on ZnO (zincite, P63mc): shear modulus 46.3 GPa (298 K, isotropic average, constant electric field).", "Measured on ZnO (P63mc): shear modulus 44.2 GPa.", "Measured on ZnO (wurtzite, P63mc): shear modulus 46 GPa (single crystal, average computed from measured stiffnesses).", "Measured on ZnO (P63mc): transverse speed of sound 2.84 km/s (Voigt-Reuss-Hill average of measured elastic constants).", "Measured on ZnO (P63mc): transverse speed of sound 2.84 km/s (293 K)."], "ground_state": {"method": "r²SCAN", "program": "dft", "energy_above_hull_meV_per_atom": 59, "magnetic_order": "none"}, "notes_on_the_results": {"notes": ["The remaining notes are on the crystal's structure and ground state.", "The crystal lies 59 meV per atom above another structure of this formula, a measured one (COD 2300450) in space group P6_3mc."]}, "run_times": {"this_property": ["r²SCAN relaxation in a fixed cell for the elastic constants, 4 runs (4 atoms, 567 k-points): from 8 s (1 step) to 29 s (4 steps) on 4 vCPUs (Intel Xeon), summing to 67 s."]}}